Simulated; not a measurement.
{"formula": "Zn2SnSiAs4", "space_group": "I-4", "property": "point defect", "of": {"defect": "Sb on Sn's site"}, "method": {"name": "DD-RSH-CAM supercell at one k-point, with the atoms held where r²SCAN left them after a search in PBEsol, and corrected for its size", "program": "VASP 6.6.1, with our DFT code for the band gap and the permittivities, and pydefect 0.10.1 for the correction", "known_error": "Seventeen donors' levels were 0.19 eV from measured ones on average, but the six deeper than 0.1 eV were 0.4 off and the worst 1.7."}, "notes": ["Charges from +1 to −1 were calculated, in a supercell of 48 atoms whose images lie 10.7 Å apart. There, at one mean-value k-point, away from Γ, VASP relaxed eleven defect structures with PBEsol, and then, with r²SCAN, the best at each charge that the defect held. A relaxation stops, often at its first step in the second functional, once it is predicted to gain under 4 meV more in the first or 8 meV in the second, and that gain is counted. One that runs out of steps may have up to 50 meV left. The size correction (after Kumagai and Oba) uses a static permittivity of 14.0 to 14.2 by axis.", "Only the nearest neighbours are listed, so longer bonds may be left out."], "structure": {"cell": {"a": 5.733, "c": 11.356}, "sites": [["Zn", "2a", 0, 0, 0], ["Zn", "2c", 0, 0.5, 0.25], ["Sn", "2b", 0, 0, 0.5], ["Si", "2d", 0, 0.5, 0.75], ["As", "8g", 0.2297, 0.2454, 0.8672]], "relaxed_in": "r²SCAN", "starting_structure": "a calculated one from the Open Quantum Materials Database"}, "values": {"host_band_gap_eV": 1.49, "stable_charges": [1, 0], "transition_levels": [{"charges": "+1/0", "above_valence_band_eV": 1.27, "below_conduction_band_eV": 0.22}]}, "ground_state": {"method": "r²SCAN", "program": "our DFT code", "energy_above_hull_meV_per_atom": 7, "magnetic_order": "none"}, "notes_on_the_results": {"notes": ["VASP then ran DD-RSH-CAM on three of the defect's structures and on the perfect cell, with the atoms held. Those are the states that were stable in r²SCAN or might become so, and the hybrid hasn't tested any other charge. The valence-band top is the perfect cell's highest level, moved by r²SCAN's step from its k-point to the true top, and the gap of 1.5 eV is DD-RSH-CAM's by our DFT code. These values leave out spin–orbit coupling, which narrows the ground state's gap by 0.10 eV. DD-RSH-CAM's share of exact exchange falls from 100% at short range to 8% at long range, which is the inverse of the crystal's electronic permittivity, and is half way between at 0.4 Å.", "As the Fermi level rises through the gap, the defect's charge goes from +1 to 0. (+1/0) lies 1.27 eV above the valence-band top and 0.22 eV below the conduction-band bottom. No negative state was found to be stable in the gap (though the crossing (0/−1) lies only 0.07 eV inside the conduction band).", "Counting from the valence-band top, the study from r²SCAN's energies, in HSE06's gap of 1.4 eV, has (+1/0) at 1.05 eV. That puts (+1/0) 0.31 eV below HSE06's conduction-band bottom.", "At a charge of +1, it has 4 As at 2.63 Å, where Sn had 4 As at 2.61 Å. At a charge of 0, with one unpaired electron and 78% of the atoms' spin on four As and one Sb, it has 4 As at 2.68 to 2.71 Å, where Sn had 4 As at 2.61 Å.", "The remaining notes are on the crystal's structure and ground state.", "At its size, the gap in r²SCAN is typically 20 to 40% too narrow, by our tests, and can be under half the real one."]}, "run_times": {"this_property": ["Our DFT code, r²SCAN DFPT permittivity and Born charges with their ground state (8 atoms, 128 k-points, further k-points of its own for the field's response): 65 s on 16 vCPUs (AMD EPYC).", "Our DFT code, RPA@r²SCAN dielectric matrix at one q-point with its ground state (8 atoms, 4 k-points, 778 empty bands, 150 eV screening cutoff): 14 s on 16 vCPUs (AMD EPYC).", "Our DFT code, DD-RSH-CAM single point (8 atoms, 75 k-points): 53 s on 16 vCPUs (AMD EPYC).", "Our DFT code, DD-RSH-CAM's screened stand-in single point with band energies (8 atoms, 75 k-points, bands at 3 k-points): 75 s on 16 vCPUs (AMD EPYC).", "Our DFT code, r²SCAN single point (8 atoms, 4×4×4 k-mesh): 9 s on 4 vCPUs (AMD EPYC).", "Our DFT code, HSE06 single point with band energies (8 atoms, 75 k-points, bands at 3 k-points): 60 s on 16 vCPUs (AMD EPYC).", "Our DFT code, r²SCAN single point with band energies (8 atoms, 5×5×5 k-mesh, bands at 4 k-points): 12 s on 4 vCPUs (AMD EPYC).", "Our DFT code, r²SCAN DFPT Γ-point phonons, permittivity and Born charges with their ground state (8 atoms, 128 k-points, further k-points of its own for the field's response): 63 s on 16 vCPUs (AMD EPYC).", "pydefect, finite-size charge corrections, 18 runs: 2 to 3 s each on 4 vCPUs (AMD EPYC), summing to 38 s.", "Its runs, timed or not, include those on the perfect crystal, and the semilocal search for the defect's structures."]}}